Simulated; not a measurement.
{"formula": "La2Pd12Si7", "space_group": "P-3", "property": "orbital make-up of the electronic states", "method": {"name": "r²SCAN, with Löwdin's projections of the states", "program": "our DFT code", "known_error": "In our tests on 61 crystals, our DFT code and VASP agreed within 0.05 eV on a centre and 1 point on a share nine times in ten, but another choice of orbitals often changes a share by 10 to 60% of itself, and typically moves a centre by 0.1 eV, or by 0.3 for an early metal's d and 0.7 for a metal's p."}, "notes": ["Our DFT code projects the states on free atoms' orbitals, made orthogonal by Löwdin's method, and our own script averages over energy, so counts and shares are approximate.", "A shell's centre is the mean energy of the middle 80% of its filled states, over all its element's atoms, and its marks are the means around their 10% and 90% points. Its count includes its share of the bonds, so a formally empty shell has one too.", "Energies are from the Fermi level, and states are counted down to −12 eV, or −17 for La 5d and Si 3p. A shell may have gaps between its marks, so its centre is a mean and needn't be a level. Weight in a distant band can pull a mark far out, and the centre too.", "Densities of states are of both spins, and are converged to about 5%, except beside narrow peaks and in dips. Those at the Fermi level are averaged over about 0.1 eV, so beside a steep edge they take in its tail.", "The rest of the states lies in shells that aren't named, such as most elements' outer s, or in no orbital, as between the atoms. Most metals' empty p shells aren't projected on, so their neighbours' counts and shares take in part of that weight.", "The d shell of La is wide enough to take in part of the neighbours' states, so its weight in the filled states and at the Fermi level can be too high.", "The f shell of La is empty in the free atom, so its count is mixed in from other states, and its weight in the filled states and at the Fermi level depends much on the projection."], "values": {"filled_shells": {"La 5d": {"electrons_per_atom": 2.2, "centre_eV": -2.9, "lower_mark_eV": -7.7, "upper_mark_eV": -0.4}, "La 4f": {"electrons_per_atom": 0.2, "centre_eV": -2.37, "lower_mark_eV": -5.7, "upper_mark_eV": -0.3}, "Pd 4d": {"electrons_per_atom": 9.2, "centre_eV": -3.85, "lower_mark_eV": -5.7, "upper_mark_eV": -2.1}, "Si 3p": {"electrons_per_atom": 2.8, "centre_eV": -3.96, "lower_mark_eV": -6.2, "upper_mark_eV": -0.7}}, "states_at_the_fermi_level_per_eV_per_atom": 0.33, "mean_states_per_eV_per_atom_in_ranges_from_the_fermi_level": {"−1.5 to 0 eV": 0.41, "−0.3 to 0 eV": 0.28, "0 to 0.3 eV": 0.42, "0 to 1.5 eV": 0.38}, "shares_at_the_fermi_level_percent": {"Si 3p": 35, "Pd 4d": 33, "La 5d": 18, "La 4f": 2, "the rest": 12}, "states_at_the_fermi_level_per_eV_per_atom_of_its_element": {"La 5d": 0.65, "La 4f": 0.061, "Pd 4d": 0.19, "Si 3p": 0.35}}, "structure": {"cell": {"a": 9.992, "c": 3.924}, "sites": [["La", "2d", "1/3", "2/3", 0.2516], ["Pd", "6g", 0.059, 0.4384, 0.7484], ["Pd", "6g", 0.1119, 0.255, 0.2493], ["Si", "1a", 0, 0, 0], ["Si", "6g", 0.1107, 0.71, 0.7496]], "relaxed_in": "r²SCAN", "starting_structure": "a calculated one from the Alexandria database"}, "ground_state": {"method": "r²SCAN", "program": "our DFT code", "energy_above_hull_meV_per_atom": 0, "magnetic_order": "none"}, "notes_on_the_results": {"notes": ["Within 1.5 eV of the Fermi level the density of states, per eV and atom and averaged over about 0.1 eV, is highest (0.60) at −0.70 eV. Within 1.5 eV of the Fermi level it is lowest (0.27) at +1.00 eV."]}, "run_times": {"this_property": ["Our DFT code, r²SCAN single point with density of states (21 atoms, 144 k-points, 1,088-point k-mesh for the density of states): 54 s on 16 vCPUs (AMD EPYC)."]}}